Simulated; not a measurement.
{"formula": "BaCaGe", "space_group": "Pnma", "property": "Seebeck coefficient against doping and temperature", "of": {"carriers": "electrons"}, "method": {"name": "Boltzmann equation at a constant relaxation time, on HSE06's bands with spin–orbit coupling, as our own script fitted them to its levels and r²SCAN's", "program": "The DFT code and BoltzTraP2 26.3.1", "known_error": "In our tests on 16 doped crystals with gaps under 1 eV in r²SCAN, it missed 66 measured coefficients by 20 μV/K in the median, and nine in ten by under 70. Our checks add no k-points between the lines that a note describes, so a value can occasionally be off by several times what they show, above all where many bands cross near an edge, as in a supercell."}, "notes": ["Each mass is that of one parabolic band with as many electrons and the same conductivity or Seebeck coefficient. Those are of the electrons alone, and count the undoped crystal's own among them.", "The values without an axis are for grains of all orientations side by side.", "While one sign of carrier conducts, the coefficient depends on how the relaxation time changes with energy, and not on its length. The second set of values has scattering in proportion to the density of states, which in doped crystals missed measurements by more, nearly always falling short, and sometimes had the wrong sign.", "Doping only moves the Fermi level in the static crystal's bands, which is crude at 10²¹ per cm³. Phonon drag and polarons are left out, and whether the crystal can be so doped or so heated isn't calculated."], "caution": "Some of these results are doubtful; see the notes after them.", "values": {"net_doping_per_cm3": [1e+18, 1e+19, 1e+20, 1e+21], "seebeck_coefficient_microvolt_per_K": {"300 K": [-371, -182, -59, -27], "600 K": [-460, -272, -117, -56], "900 K": [-303, -329, -173, -82]}, "seebeck_coefficient_with_scattering_by_density_of_states_microvolt_per_K": {"300 K": [-326, -139, -15, 32], "600 K": [-402, -209, -45, 44], "900 K": [-363, -258, -83, 35]}, "seebeck_coefficient_by_axis_microvolt_per_K": {"a": {"300 K": [-375, -186, -58, -42], "600 K": [-458, -276, -120, -91], "900 K": [-172, -327, -187, -123]}, "b": {"300 K": [-371, -182, -59, -25], "600 K": [-461, -272, -116, -48], "900 K": [-325, -329, -169, -69]}, "c": {"300 K": [-368, -180, -58, -20], "600 K": [-461, -271, -116, -46], "900 K": [-369, -332, -170, -71]}}, "conductivity_over_relaxation_time_1e18_per_ohm_m_s": {"300 K": [0.081, 0.8, 6.4, 29], "600 K": [0.073, 0.7, 5.9, 27], "900 K": [0.18, 0.6, 4.9, 24]}, "conductivity_over_relaxation_time_by_axis_1e18_per_ohm_m_s": {"a": {"300 K": [0.041, 0.41, 3.4, 17], "600 K": [0.038, 0.37, 3.1, 17], "900 K": [0.11, 0.33, 2.7, 16]}, "b": {"300 K": [0.14, 1.4, 11, 50], "600 K": [0.13, 1.2, 10, 45], "900 K": [0.3, 1.0, 8.5, 39]}, "c": {"300 K": [0.061, 0.6, 4.7, 21], "600 K": [0.054, 0.52, 4.3, 19], "900 K": [0.12, 0.44, 3.6, 17]}}, "undoped_seebeck_coefficient_microvolt_per_K": {"600 K": -342, "900 K": -247}, "undoped_seebeck_coefficient_with_scattering_by_density_of_states_microvolt_per_K": {"600 K": -567, "900 K": -376}, "undoped_seebeck_coefficient_by_axis_microvolt_per_K": {"a": {"600 K": -62, "900 K": null}, "b": {"600 K": -390, "900 K": -279}, "c": {"600 K": -511, "900 K": -342}}, "undoped_conductivity_over_relaxation_time_1e18_per_ohm_m_s": {"600 K": 0.0098, "900 K": 0.15}, "undoped_conductivity_over_relaxation_time_by_axis_1e18_per_ohm_m_s": {"a": {"600 K": 0.0067, "900 K": 0.1}, "b": {"600 K": 0.016, "900 K": 0.25}, "c": {"600 K": 0.0064, "900 K": 0.099}}, "undoped_carriers_of_each_sign_per_cm3": {"600 K": 1.1e+17, "900 K": 2e+18}, "fermi_level_above_the_conduction_band_bottom_eV": {"300 K": [-0.05, 0.03, 0.18, 0.47], "600 K": [-0.15, -0.03, 0.15, 0.44], "900 K": [-0.22, -0.1, 0.11, 0.4]}, "conductivity_mass_in_electron_masses": {"300 K": [0.35, 0.35, 0.44, 0.97], "600 K": [0.39, 0.4, 0.48, 1.0], "900 K": [0.48, 0.49, 0.57, 1.2]}, "seebeck_mass_in_electron_masses": {"300 K": [0.38, 0.38, 0.43, 0.89], "600 K": [0.4, 0.41, 0.47, 0.95], "900 K": [0.47, 0.48, 0.54, 0.95]}, "highest_power_factor_over_relaxation_time_1e10_W_per_m_K2_s": {"300 K": 2.8, "600 K": 8.5, "900 K": 17}, "doping_at_that_power_factor_per_cm3": {"300 K": 2e+19, "600 K": 1e+21, "900 K": 5e+20}, "seebeck_coefficient_at_that_power_factor_microvolt_per_K": {"300 K": -143, "600 K": -56, "900 K": -100}, "with_a_coefficient_of_at_least_100_microvolt_per_K": {"highest_power_factor_over_relaxation_time_1e10_W_per_m_K2_s": {"600 K": 8.1}, "doping_at_that_power_factor_per_cm3": {"600 K": 1e+20}, "seebeck_coefficient_at_that_power_factor_microvolt_per_K": {"600 K": -100}}, "gap_of_these_bands_eV": 0.68}, "structure": {"cell": {"a": 8.599, "b": 5.093, "c": 9.133}, "sites": [["Ba", "4c", 0.0276, 0.25, 0.1766], ["Ca", "4c", 0.1417, 0.25, 0.5759], ["Ge", "4c", 0.2825, 0.25, 0.8931]], "relaxed_in": "r²SCAN", "starting_structure": "a calculated one from the Materials Project"}, "ground_state": {"method": "r²SCAN", "program": "dft", "energy_above_hull_meV_per_atom": 0, "magnetic_order": "none"}, "notes_on_the_results": {"notes": ["The bands are r²SCAN's, corrected by a fit to HSE06's own levels at 36 k-points. Near the edges the fit misses a point that is left out of it by about 8 meV, on average.", "The bands have a gap of 0.68 eV, against a gap of 0.47 eV in r²SCAN with spin–orbit coupling. HSE06 was made self-consistent on a thin k-mesh, which can widen a narrow gap by about 0.05 eV.", "Within 0.3 eV of their bottom, the conduction bands have minima at Γ (one valley).", "The sums count the calculated bands' states within 1.2 eV of the band edges, with BoltzTraP2's limit on the Fermi function's argument (fd._FD_XMAX) set to 60. For the second set, our script finds the mean squared velocity at each energy in bins of 0.005 meV, on up to eight randomly shifted k-meshes.", "BoltzTraP2 interpolated the bands from 358 k-points that symmetry leaves distinct, and misses further points near the edges by about 2 meV. The crystal's lattice planes lie up to 9.1 Å apart, so each k-point near a band edge was put on a line of 12 across the zone, at right angles to those planes. As a check, the sums were repeated with lines of half as many, and with a Fourier series that is smoother from one line to the next, each time with other random shifts. That changes the given tables of Seebeck coefficients and conductivities by 5% or less, with a coefficient's size taken as at least 86 μV/K and at most 500. Any that it changes by over 5%, or doesn't give, is null, as is an axis's coefficient wherever its conductivity is. So is any mass or power factor that rests on one, or itself changes by over 10%, or whose best doping isn't settled.", "The undoped crystal's own electrons and holes change the coefficient by 10 μV/K or more up to 10¹⁹ per cm³ at 900 K, and the second set's often at heavier doping and lower temperature too. Those values hang on the gap, and on giving electrons and holes the same relaxation time.", "The undoped values hang on the gap, and the coefficient above all on the assumption that electrons and holes have the same relaxation time. At 300 K so few carriers cross the gap that they aren't given.", "The highest power factor is sought among the dopings of 10¹⁷ to 10²¹ per cm³ that give the coefficient the carriers' own sign, and leave the Fermi level within 0.5 eV of the gap. At 600 K it is still rising at one of those limits. At 600 K its coefficient is under 100 μV/K in size, so the carriers' own conduction of heat would leave a poor thermoelectric.", "The remaining notes are on the crystal's structure and ground state.", "In r²SCAN, a gap as narrow as this crystal's is often half the real one, or less."]}, "run_times": {"this_property": ["r²SCAN+SOC single point with band energies, 10 runs (12 atoms, 54 k-points): from 18 s (bands at 6 k-points) to 43 s (bands at 62 k-points) on 16 vCPUs, summing to 4.8 min.", "Gaussian-process model of a hybrid's correction to the bands, 3 runs: 2 s each on 4 vCPUs (AMD EPYC), summing to 6 s.", "HSE06+SOC single point with band energies, 2 runs (12 atoms, 8 k-points, light settings): 3.1 min (bands at 12 k-points) and 4.5 min (bands at 18 k-points) on 16 vCPUs (AMD EPYC).", "BoltzTraP2, band interpolation and Boltzmann transport, 3 runs (12 atoms, 14 bands): from 11 s (358 irreducible k-points) to 17 s (245 irreducible k-points) on 4 vCPUs (Intel Xeon), summing to 44 s.", "BoltzTraP2, band interpolation and search for valleys (12 atoms, 14 bands, 151 irreducible k-points): 5 s on 4 vCPUs (Intel Xeon).", "Together these used 3.4 vCPU-hours."]}}